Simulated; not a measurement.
{"formula": "Ba3TiO5", "space_group": "I4/mcm", "property": "core-level shift in X-ray photoemission", "of": {"line": "Ba 3d", "reference": "barium, in space group 229"}, "method": {"name": "r²SCAN without spin–orbit coupling, with a core electron taken out of one atom in a supercell of 72 atoms, and the valence electrons relaxed (ΔSCF). Our own script subtracts the reference crystal's result", "program": "VASP 6.6.1, with our DFT code and pydefect 0.10.1 for a charged supercell's images", "known_error": "In our tests on 16 lines of oxides with a gap, 11 shifts were 0.4 to 1.5 eV above the measured ones, by 1.1 on average, and the others, which were Ti's and those of the narrow-gap Bi₂O₂Se, were up to 0.8 below them."}, "notes": ["The hole leaves the supercell charged. The screening part includes a correction of +0.48 eV for its periodic images, with the electrons' permittivity of 3.9 that our DFT code gives in r²SCAN.", "Counted from the valence band's top, as the known error's measurements of such crystals are too, a shift tells as much of that top as of the atom's charge. Counted from the Fermi level, as most spectra are, the line would lie higher by up to that top's real distance from the conduction band. The top is r²SCAN's, whose error differs between kinds of state, so a small shift between two crystals with unlike tops may be the functional's.", "The sites of Ba are numbered as the structure lists them, and a value without a site is the mean over its atoms.", "A positive shift is a higher binding energy than the reference's. The initial-state part is from the level's depth in the ground state, and the screening part is positive where the hole is screened less well than in the reference. Satellites, vibrations and surfaces are left out.", "The level's depth is from the crystal's own cell, and the screening part from two runs of the supercell with the same settings, with the hole and without. There the hole's atom is a species of its own, and the others may have softer PAW files.", "The reference was calculated at its measured structure.", "The remaining notes are on the crystal's structure and ground state.", "In a wide-gap oxide of Ti, V, Nb, Ta, Mo or W, the gap in r²SCAN is typically 0 to 15% below the measured edge of absorption, by our tests."], "values": {"binding_energy_from_the_valence_band_top_eV": 779.0, "binding_energy_shift_eV": -1.5, "initial_state_part_eV": -3.3, "screening_part_eV": 1.8, "binding_energy_from_the_valence_band_top_by_site_eV": {"Ba1": 779.66, "Ba2": 778.66}, "binding_energy_shift_by_site_eV": {"Ba1": -0.84, "Ba2": -1.84}, "initial_state_part_by_site_eV": {"Ba1": -2.71, "Ba2": -3.6}, "screening_part_by_site_eV": {"Ba1": 1.87, "Ba2": 1.76}, "counted_from": "the valence band's top", "reference_counted_from": "the Fermi level"}, "structure": {"cell": {"a": 7.31, "c": 11.895}, "sites": [["Ba", "4a", 0, 0, 0.25], ["Ba", "8h", 0.1799, 0.6799, 0], ["Ti", "4b", 0, 0.5, 0.25], ["O", "4c", 0, 0, 0], ["O", "16l", 0.1391, 0.6391, 0.3427]], "relaxed_in": "r²SCAN", "starting_structure": "a calculated one from the Materials Project"}, "ground_state": {"method": "r²SCAN", "program": "our DFT code", "energy_above_hull_meV_per_atom": 0, "magnetic_order": "none"}, "run_times": {"this_property": ["Our DFT code, r²SCAN DFPT permittivity and Born charges with their ground state (18 atoms, 32 k-points, further k-points of its own for the field's response): 16 s on 16 vCPUs (AMD EPYC).", "pydefect, image-charge correction: 1 s on 4 vCPUs (Intel Xeon).", "Its runs, timed or not, include those on its reference."]}}